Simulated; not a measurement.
{"material": "amorphous SiO₂/largely crystalline HfO₂ with an oxide layer of 50% Tb and 50% Zr", "family": "dipole layers between amorphous silica and largely crystalline hafnia", "design": {"dopant": "Zr", "codopant": "Tb", "share": 50}, "added_cations_1e14_per_cm2": {"Tb": 3.63, "Zr": 3.63}, "method": "Learned potentials made this structure. NEP89 quenched the two films, and PET-MAD relaxed them, and then, with every mass set to 25 u, melted the middle of the stack at 5000 K, held it at 3200 K for 4.5 ps, cooled it to 1400 K in 9 ps and then to 100 K, and relaxed it. r²SCAN in our DFT code at 500 eV (PAW, Γ point, dipole correction) then relaxed it for up to 12 steps, towards 0.12 eV/Å. Atoms tagged 0 stayed where the potentials put them, and those tagged 2 moved as one body. The undoped stacks' and crystalline oxides' values were calculated beforehand in our DFT code, with the same PAW files. A threshold shift is the vacuum step of a blank, which is the same stack with a layer of HfO₂, less this stack's. The learned potential is poor for open 4f shells, so it melted Y in place of Tb, and only the DFT relaxation tells the two apart. There Tb is trivalent, with its 4f electrons held in the core, so their levels are left out of the gap.", "check_against_measurements": "This method missed its check: for six elements, differences between mean shifts were 0.32 V off, where 0.25 was allowed and predicting no change gives 0.44. That supports a large change's direction, and not its size. The other quantities are unchecked. No measured shift was compared for Tb. No measured shift was compared for Zr.", "limits": "There is no silicon channel, gate metal or fixed charge, and the layer was put at the interface by hand. The potentials have no explicit long-range electrostatics. PET-MAD's energies favour large dipoles more than r²SCAN's do, so it probably exaggerates differences between layers. The slab's free faces can set its gap. The melt's height is fixed by an assumed volume for each oxide, which the added thickness mostly repeats.", "note": "This is one small glass. Its step scatters from glass to glass by 0.6 to 1.2 V, depending on the layer, so only the mean of many is a prediction. A state's shares are as our DFT code divides it among the atoms, and another division would give other shares.", "caution": "Some of these results are doubtful; see the notes after them.", "zero_of_the_shifts": "The blank only adds HfO₂ to HfO₂, which should shift nothing, yet its vacuum step lies 0.26 ± 0.05 V from that of the stack with no layer, for an unknown cause. So the zero of these shifts is unsure by about that much, and those from the blank were mostly more negative than the measured ones.", "threshold_shift_of_all_cells_V": {"mean": -0.348, "standard_error": 0.06, "cells": 125, "mean_from_the_stack_with_no_layer": -0.085}, "r2SCAN": {"vacuum_step_hafnia_less_silica_eV": -1.872, "slab_gap_eV": 3.979, "highest_filled_state_shares": {"Si": 0.03, "O": 0.95, "Hf": 0.0, "Zr": 0.01, "Tb": 0.01}, "lowest_empty_state_shares": {"Si": 0.0, "O": 0.4, "Hf": 0.6, "Zr": 0.0, "Tb": 0.0}, "threshold_shift_V": -0.04, "largest_force_left_eV_per_angstrom": 0.077, "dopants": {"Tb": {"effective_coordination_number": 5.52, "oxygen_bond_angstrom": 2.291, "share_of_its_oxygens_on_Si": 0.73, "share_of_its_oxygens_on_Hf": 0.36}, "Zr": {"effective_coordination_number": 5.65, "oxygen_bond_angstrom": 2.102, "share_of_its_oxygens_on_Si": 0.57, "share_of_its_oxygens_on_Hf": 0.52}}, "Si_O_Si_bridges": 37, "oxygens_on_one_Si": 22, "O_O_bonds": 0}, "structure_from_the_learned_potentials": {"cell_angstrom": [10.5, 10.5, 29.0], "elements": "Si Si O O O O Si Si O Si Si Si O O Si O O O O O Si Si Si O Si Si O O Si Si O Si O O O O O Si Si O O O O O O O O O O O Si O Si O O O Si O O O Si O O O O O O O O Si Si O O O O O O O O Hf Hf O Hf Hf O O Hf O O Hf Hf O O O Hf O O O O O O O Hf O O Hf Hf Hf Hf O O Hf Hf O O O Hf Hf O O O O O O Hf O O Hf Hf O O O O Hf O O Hf O O O Hf O Hf O O O O Zr O O O Tb Zr O O Zr Tb Tb O O Zr O O O Tb O", "tags": "0101000101110111110101010110000011101111000110111011010110100001100110101222221122222221122112121212111111122221122122211121221212122111112211111111111111111111111111", "positions_angstrom": [[0.085, 1.847, 6.226], [1.006, 8.042, 9.222], [5.733, 1.923, 8.889], [5.027, 5.196, 13.832], [9.48, 2.924, 5.595], [9.494, 8.159, 6.166], [8.336, 3.964, 6.222], [0.611, 8.176, 12.428], [6.788, 7.422, 5.936], [10.184, 3.389, 13.551], [6.778, 2.166, 10.214], [1.255, 1.062, 13.212], [6.843, 3.628, 5.647], [3.845, 5.723, 10.576], [4.683, 7.04, 10.988], [3.346, 3.656, 12.185], [6.136, 6.55, 11.537], [0.392, 6.567, 12.755], [8.656, 5.58, 6.117], [3.264, 7.044, 14.856], [0.212, 9.227, 6.517], [10.257, 4.795, 10.809], [4.4, 2.756, 8.494], [1.177, 2.718, 13.525], [8.275, 7.118, 6.598], [8.928, 7.198, 9.608], [1.011, 8.444, 10.828], [4.267, 8.167, 5.155], [3.259, 9.254, 5.905], [3.869, 7.798, 8.273], [1.657, 8.867, 5.794], [5.261, 3.991, 5.908], [0.541, 0.701, 11.846], [9.696, 4.076, 12.166], [9.674, 8.841, 12.838], [4.216, 2.88, 5.283], [1.715, 8.738, 13.466], [6.378, 0.667, 13.018], [4.78, 6.395, 14.94], [3.443, 3.356, 9.643], [1.594, 2.156, 5.677], [10.28, 0.24, 6.03], [2.362, 7.375, 8.701], [4.779, 7.929, 9.61], [0.613, 9.779, 16.952], [8.092, 7.309, 8.218], [8.311, 1.768, 9.611], [2.798, 0.823, 13.732], [6.698, 3.546, 11.058], [3.715, 9.208, 7.475], [6.668, 2.9, 15.201], [10.434, 6.87, 9.036], [5.203, 6.975, 5.834], [7.278, 4.126, 14.403], [8.313, 3.641, 7.802], [8.692, 8.608, 10.317], [9.876, 6.135, 13.98], [0.012, 2.103, 7.828], [8.966, 5.869, 10.622], [4.516, 6.73, 7.274], [3.172, 1.799, 5.954], [5.078, 5.465, 5.208], [3.427, 1.845, 7.565], [1.388, 4.912, 10.82], [10.092, 3.69, 9.675], [3.462, 0.288, 5.398], [4.916, 3.97, 7.52], [0.46, 0.394, 14.506], [6.748, 0.978, 11.412], [9.313, 2.744, 8.696], [2.966, 4.398, 10.829], [0.502, 9.185, 8.136], [2.904, 2.375, 16.131], [4.334, 4.253, 22.032], [1.857, 2.497, 23.79], [4.666, 6.002, 23.844], [9.916, 2.495, 23.845], [1.858, 6.0, 23.791], [10.278, 4.667, 14.561], [9.551, 5.952, 18.663], [3.223, 9.499, 22.317], [7.106, 9.501, 23.789], [5.811, 7.748, 23.419], [0.56, 4.245, 23.42], [4.334, 0.75, 22.033], [1.806, 7.75, 21.832], [0.559, 7.746, 23.419], [9.989, 7.208, 15.186], [8.223, 4.344, 18.194], [0.562, 0.746, 23.42], [8.474, 9.498, 22.317], [0.448, 6.017, 20.106], [5.742, 5.848, 19.583], [9.586, 0.747, 22.032], [4.257, 2.418, 17.723], [7.056, 7.746, 21.832], [5.951, 1.998, 13.903], [1.857, 9.498, 23.79], [0.412, 2.282, 19.574], [7.108, 6.001, 23.792], [0.313, 4.374, 18.187], [2.982, 9.466, 20.148], [6.942, 4.22, 19.768], [8.212, 6.019, 20.232], [8.537, 0.722, 18.322], [1.543, 7.737, 19.697], [1.775, 4.22, 19.667], [3.223, 6.002, 22.318], [5.809, 0.748, 23.42], [4.665, 9.498, 23.844], [7.104, 2.498, 23.789], [9.131, 0.878, 15.379], [4.278, 9.542, 18.516], [9.917, 5.996, 23.842], [1.806, 4.249, 21.834], [5.323, 3.085, 16.103], [8.473, 2.496, 22.318], [8.474, 5.997, 22.317], [4.663, 2.502, 23.845], [8.179, 9.441, 20.069], [5.736, 2.738, 19.237], [2.838, 0.732, 18.116], [9.584, 4.244, 22.033], [8.168, 2.506, 20.166], [3.224, 2.501, 22.317], [7.056, 0.748, 21.833], [2.887, 2.472, 20.205], [5.808, 4.25, 23.421], [9.427, 9.316, 18.101], [7.054, 4.25, 21.834], [2.859, 7.751, 18.073], [1.806, 0.751, 21.832], [9.585, 7.748, 22.03], [6.852, 7.809, 19.689], [8.244, 7.615, 18.211], [2.954, 6.042, 20.096], [6.912, 0.772, 19.585], [5.438, 0.625, 17.985], [4.335, 7.75, 22.031], [9.916, 9.496, 23.844], [1.655, 0.738, 19.793], [0.434, 9.564, 19.629], [4.236, 6.163, 18.287], [5.416, 7.92, 18.194], [4.862, 5.816, 16.455], [7.764, 10.488, 13.575], [0.26, 7.469, 18.013], [3.747, 8.917, 13.789], [8.322, 6.29, 13.451], [7.705, 2.089, 16.119], [3.936, 7.89, 12.122], [7.952, 8.328, 14.419], [1.88, 0.65, 16.055], [5.209, 10.129, 13.13], [9.16, 2.201, 13.821], [6.845, 5.028, 12.587], [1.5, 7.918, 16.062], [9.053, 10.382, 11.432], [5.728, 7.707, 14.612], [8.566, 9.572, 16.132], [9.471, 2.654, 18.207], [10.421, 1.839, 16.637], [3.343, 4.23, 18.282], [5.683, 9.609, 19.992], [3.714, 3.011, 14.11], [3.117, 9.571, 15.846]]}, "structure_after_r2SCAN": {"cell_angstrom": [10.5, 10.5, 29.0], "elements": "Si Si O O O O Si Si O Si Si Si O O Si O O O O O Si Si Si O Si Si O O Si Si O Si O O O O O Si Si O O O O O O O O O O O Si O Si O O O Si O O O Si O O O O O O O O Si Si O O O O O O O O Hf Hf O Hf Hf O O Hf O O Hf Hf O O O Hf O O O O O O O Hf O O Hf Hf Hf Hf O O Hf Hf O O O Hf Hf O O O O O O Hf O O Hf Hf O O O O Hf O O Hf O O O Hf O Hf O O O O Zr O O O Tb Zr O O Zr Tb Tb O O Zr O O O Tb O", "tags": "0101000101110111110101010110000011101111000110111011010110100001100110101222221122222221122112121212111111122221122122211121221212122111112211111111111111111111111111", "positions_angstrom": [[0.085, 1.847, 6.226], [1.015, 8.047, 9.211], [5.733, 1.923, 8.889], [5.133, 5.148, 13.538], [9.48, 2.924, 5.595], [9.494, 8.159, 6.166], [8.336, 3.964, 6.222], [0.679, 8.141, 12.393], [6.788, 7.422, 5.936], [10.187, 3.352, 13.365], [6.806, 2.128, 10.139], [1.373, 1.14, 12.881], [6.843, 3.628, 5.647], [3.92, 5.709, 10.417], [4.754, 7.01, 10.874], [3.274, 3.737, 12.088], [6.226, 6.568, 11.385], [0.444, 6.532, 12.709], [8.656, 5.58, 6.117], [3.348, 6.906, 14.688], [0.212, 9.227, 6.517], [10.276, 4.871, 10.702], [4.4, 2.756, 8.494], [1.192, 2.747, 13.272], [8.275, 7.118, 6.598], [8.918, 7.225, 9.592], [1.062, 8.44, 10.811], [4.267, 8.167, 5.155], [3.259, 9.254, 5.905], [3.869, 7.798, 8.273], [1.657, 8.867, 5.794], [5.261, 3.991, 5.908], [0.71, 0.737, 11.506], [9.694, 4.166, 12.059], [9.768, 8.848, 12.78], [4.216, 2.88, 5.283], [1.795, 8.652, 13.454], [6.449, 0.619, 12.88], [4.869, 6.284, 14.685], [3.409, 3.34, 9.606], [1.594, 2.156, 5.677], [10.28, 0.24, 6.03], [2.362, 7.375, 8.701], [4.825, 7.973, 9.558], [0.631, 9.793, 16.501], [8.092, 7.309, 8.218], [8.343, 1.734, 9.574], [2.881, 0.875, 13.488], [6.749, 3.518, 10.944], [3.715, 9.208, 7.475], [6.788, 2.881, 15.03], [10.436, 6.872, 9.057], [5.203, 6.975, 5.834], [7.361, 4.092, 14.184], [8.313, 3.641, 7.802], [8.716, 8.632, 10.299], [9.879, 6.052, 13.876], [0.012, 2.103, 7.828], [8.919, 5.878, 10.568], [4.516, 6.73, 7.274], [3.172, 1.799, 5.954], [5.078, 5.465, 5.208], [3.427, 1.845, 7.565], [1.399, 5.024, 10.686], [10.105, 3.71, 9.638], [3.462, 0.288, 5.398], [4.916, 3.97, 7.52], [0.552, 0.398, 14.116], [6.754, 0.937, 11.293], [9.313, 2.744, 8.696], [2.955, 4.454, 10.719], [0.502, 9.185, 8.136], [2.968, 2.384, 15.827], [4.404, 4.217, 21.528], [1.928, 2.462, 23.285], [4.737, 5.966, 23.339], [9.987, 2.459, 23.34], [1.928, 5.964, 23.286], [10.237, 4.568, 14.454], [9.572, 5.93, 18.149], [3.294, 9.463, 21.812], [7.177, 9.465, 23.284], [5.882, 7.712, 22.914], [0.63, 4.209, 22.915], [4.404, 0.714, 21.528], [1.877, 7.714, 21.327], [0.63, 7.71, 22.914], [9.946, 7.101, 15.097], [8.23, 4.342, 17.674], [0.633, 0.71, 22.915], [8.545, 9.462, 21.812], [0.5, 5.944, 19.6], [5.786, 5.83, 19.162], [9.657, 0.711, 21.527], [4.228, 2.382, 17.49], [7.127, 7.71, 21.327], [6.063, 1.939, 13.769], [1.928, 9.462, 23.285], [0.494, 2.312, 19.105], [7.178, 5.965, 23.287], [0.325, 4.357, 17.67], [3.053, 9.426, 19.64], [7.001, 4.198, 19.277], [8.286, 5.964, 19.736], [8.636, 0.693, 17.93], [1.595, 7.696, 19.253], [1.757, 4.185, 19.171], [3.293, 5.966, 21.812], [5.88, 0.713, 22.915], [4.736, 9.463, 23.339], [7.175, 2.462, 23.284], [9.276, 0.788, 15.058], [4.288, 9.507, 17.942], [9.988, 5.96, 23.337], [1.877, 4.213, 21.329], [5.458, 3.032, 15.939], [8.544, 2.46, 21.813], [8.544, 5.961, 21.812], [4.734, 2.466, 23.34], [8.253, 9.37, 19.601], [5.792, 2.669, 18.898], [2.852, 0.701, 17.69], [9.654, 4.209, 21.528], [8.258, 2.524, 19.665], [3.294, 2.465, 21.812], [7.127, 0.712, 21.328], [3.008, 2.429, 19.656], [5.879, 4.214, 22.916], [9.458, 9.264, 17.728], [7.124, 4.214, 21.329], [2.864, 7.66, 17.628], [1.877, 0.715, 21.327], [9.655, 7.712, 21.525], [6.863, 7.775, 19.196], [8.238, 7.57, 17.722], [3.01, 6.027, 19.663], [6.947, 0.746, 19.102], [5.464, 0.617, 17.537], [4.406, 7.715, 21.526], [9.987, 9.46, 23.339], [1.654, 0.706, 19.318], [0.491, 9.544, 19.217], [4.271, 6.127, 17.884], [5.422, 7.872, 17.703], [5.078, 5.65, 16.146], [7.846, 10.444, 13.383], [0.27, 7.507, 17.644], [3.896, 8.806, 13.672], [8.368, 6.27, 13.289], [7.932, 2.115, 15.872], [3.956, 7.814, 12.004], [7.94, 8.279, 14.204], [1.985, 0.644, 15.657], [5.303, 10.062, 13.033], [9.189, 2.107, 13.475], [6.982, 5.012, 12.369], [1.523, 7.869, 15.727], [9.169, 10.431, 11.345], [5.727, 7.662, 14.374], [8.572, 9.558, 15.837], [9.493, 2.659, 17.707], [10.581, 1.823, 16.238], [3.319, 4.256, 17.834], [5.764, 9.567, 19.451], [3.899, 3.036, 13.924], [3.327, 9.556, 15.685]]}, "notes_on_the_results": {"known_limit": "Where our DFT code holds a lanthanide's 4f shell in the core, it uses pslibrary's PAW files with an added f projector. That projector was set by agreement with VASP, so a repeat in VASP isn't wholly independent. "}, "run_times": ["melt and quench of 2 cells with the learned potential PET-MAD, 64 runs (166 atoms): 2,493 to 5,575 s each on 4 vCPUs (AMD EPYC, Intel Xeon).", "r²SCAN relaxation in our DFT code, 127 runs (166 atoms): 112 to 939 s each on 16 vCPUs (AMD EPYC, Intel Xeon).", "HSE06 single point in our DFT code, 4 runs (166 atoms): 434 to 899 s each on 16 vCPUs (AMD EPYC, Intel Xeon)."]}